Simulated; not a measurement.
{"series": "recombinative desorption, as the site's atoms change (reaction: Br* + H* → HBr(g); crystal: Si; face: (001)-2×1 with rebonded SB steps; cover of the other sites: Cl; site: two neighbouring rebonded atoms at a step's foot)", "what_changes": "the site's atoms", "about": "These values are gathered from the members' own records, and the series may have further members that aren't given here. A pair of members is compared in the methods that have both. The methods disagree on it if two put it in opposite orders, each by more than any stated margin, and it's otherwise too close to tell if one is within that margin. Signs are counted likewise. A percentage is null where the mean size is within the margin. Agreement between methods doesn't show that they're right.", "quantities": [{"quantity": "the barrier from the lowest earlier minimum on the surface to the saddle, in eV", "methods_and_checks": [{"for": ["at two neighbouring rebonded atoms at a step's foot (Ge–Br and Ge–H)"], "about": "Plane-wave PAW DFT on slabs in the DFT code, with no zero-point terms. A learned potential proposed the structures, r²SCAN+rVV10 converged them, and any other method is a single point on those. This sort of step missed our check against measurements. Against 6 measured barriers to the desorption of H₂ from Si, Ge and diamond, and of HCl and HBr from Ge, with zero-point terms added and the lowest of our mechanisms for each, r²SCAN+rVV10 was off by 0.33 eV on average (15% of their mean size), and too high in 4. On the same structures the error was 0.34 eV (15%) in HSE06-D3(BJ), 0.43 eV (19%) in rev-vdW-DF2, 0.49 eV (21%) in RPBE. Of 8 differences over 0.3 eV between those cases, r²SCAN+rVV10 had the right sign in 8, and was off by 0.63 eV (39%) on average. Most of the references rest on desorption peaks with an assumed prefactor, and are uncertain by about 15%. The largest misses, on diamond, are each for one mechanism. RPBE has no dispersion term, so can put a state that dispersion binds, as it does a large adsorbed molecule, far too high. The methods' agreement is therefore also counted without it."}, {"for": ["at two neighbouring rebonded atoms at a step's foot (Si–Br and Ge–H)", "at two neighbouring rebonded atoms at a step's foot (Si–Br and Si–H)"], "about": "Plane-wave PAW DFT on slabs in the DFT code, with no zero-point terms. A learned potential proposed the structures, r²SCAN+rVV10 converged them, and any other method is a single point on those. This sort of step missed our check against measurements. Against 6 measured barriers to the desorption of H₂ from Si, Ge and diamond, and of HCl and HBr from Ge, with zero-point terms added and the lowest of our mechanisms for each, r²SCAN+rVV10 was off by 0.33 eV on average (15% of their mean size), and too high in 4. On the same structures the error was 0.34 eV (15%) in HSE06-D3(BJ), 0.43 eV (19%) in rev-vdW-DF2, 0.49 eV (21%) in RPBE. Of 8 differences over 0.3 eV between those cases, r²SCAN+rVV10 had the right sign in 8, and was off by 0.63 eV (39%) on average. Most of the references rest on desorption peaks with an assumed prefactor, and are uncertain by about 15%. The largest misses, on diamond, are each for one mechanism. RPBE has no dispersion term, so can put a state that dispersion binds, as it does a large adsorbed molecule, far too high. The methods' agreement is therefore also counted without it. A value “on a cluster” is a hybrid's on the slab, corrected to the named method on a cluster that is cut from it, and so isn't independent of that hybrid's."}], "members": [{"member": "at two neighbouring rebonded atoms at a step's foot (Ge–Br and Ge–H)", "note": "No path was found."}, {"member": "at two neighbouring rebonded atoms at a step's foot (Si–Br and Ge–H)", "note": "Its own record lists a doubt. Its saddle is very loose, or another motion's.", "r²SCAN+rVV10": 2.37, "CCSD(T) on a cluster": 2.45, "HSE06-D3(BJ)": 2.32, "rev-vdW-DF2": 2.03, "RPBE": 2.06, "ωB97M-V on a cluster": 2.41}, {"member": "at two neighbouring rebonded atoms at a step's foot (Si–Br and Si–H)", "note": "Its own record lists a doubt. Its saddle is very loose, or another motion's.", "r²SCAN+rVV10": 2.93, "CCSD(T) on a cluster": 2.98, "HSE06-D3(BJ)": 2.86, "rev-vdW-DF2": 2.63, "RPBE": 2.67, "ωB97M-V on a cluster": 2.95}], "agreement": {"margin": 0.03, "all methods but CCSD(T) on a cluster and RPBE and ωB97M-V on a cluster": {"on_each_member's_sign": {"agree": 2, "disagree": 0}, "on_each_pair's_order": {"agree": 1, "disagree": 0}}, "all methods": {"on_each_member's_sign": {"agree": 2, "disagree": 0}, "on_each_pair's_order": {"agree": 1, "disagree": 0}}, "HSE06-D3(BJ) against r²SCAN+rVV10": {"on_each_member's_sign": {"agree": 2, "disagree": 0}, "on_each_pair's_order": {"agree": 1, "disagree": 0}, "mean_difference": -0.06, "mean_absolute_difference_as_percent_of_the_mean_size": 2.3, "mean_absolute_difference_in_changes_between_members_as_percent_of_their_mean_size": 3.6}, "rev-vdW-DF2 against r²SCAN+rVV10": {"on_each_member's_sign": {"agree": 2, "disagree": 0}, "on_each_pair's_order": {"agree": 1, "disagree": 0}, "mean_difference": -0.32, "mean_absolute_difference_as_percent_of_the_mean_size": 12.1, "mean_absolute_difference_in_changes_between_members_as_percent_of_their_mean_size": 7.1}, "CCSD(T) on a cluster against r²SCAN+rVV10": {"on_each_member's_sign": {"agree": 2, "disagree": 0}, "on_each_pair's_order": {"agree": 1, "disagree": 0}, "mean_difference": 0.065, "mean_absolute_difference_as_percent_of_the_mean_size": 2.5, "mean_absolute_difference_in_changes_between_members_as_percent_of_their_mean_size": 5.4}, "RPBE against r²SCAN+rVV10": {"on_each_member's_sign": {"agree": 2, "disagree": 0}, "on_each_pair's_order": {"agree": 1, "disagree": 0}, "mean_difference": -0.285, "mean_absolute_difference_as_percent_of_the_mean_size": 10.8, "mean_absolute_difference_in_changes_between_members_as_percent_of_their_mean_size": 8.9}, "ωB97M-V on a cluster against r²SCAN+rVV10": {"on_each_member's_sign": {"agree": 2, "disagree": 0}, "on_each_pair's_order": {"agree": 1, "disagree": 0}, "mean_difference": 0.03, "mean_absolute_difference_as_percent_of_the_mean_size": 1.1, "mean_absolute_difference_in_changes_between_members_as_percent_of_their_mean_size": 3.6}}}, {"quantity": "the largest rise on the whole way from the reactants to the products, any desorption included, in eV", "methods_and_checks": [{"for": ["at two neighbouring rebonded atoms at a step's foot (Ge–Br and Ge–H)"], "about": "Plane-wave PAW DFT on slabs in the DFT code, with no zero-point terms. A learned potential proposed the structures, r²SCAN+rVV10 converged them, and any other method is a single point on those. This sort of step missed our check against measurements. Against 6 measured barriers to the desorption of H₂ from Si, Ge and diamond, and of HCl and HBr from Ge, with zero-point terms added and the lowest of our mechanisms for each, r²SCAN+rVV10 was off by 0.33 eV on average (15% of their mean size), and too high in 4. On the same structures the error was 0.34 eV (15%) in HSE06-D3(BJ), 0.43 eV (19%) in rev-vdW-DF2, 0.49 eV (21%) in RPBE. Of 8 differences over 0.3 eV between those cases, r²SCAN+rVV10 had the right sign in 8, and was off by 0.63 eV (39%) on average. Most of the references rest on desorption peaks with an assumed prefactor, and are uncertain by about 15%. The largest misses, on diamond, are each for one mechanism. RPBE has no dispersion term, so can put a state that dispersion binds, as it does a large adsorbed molecule, far too high. The methods' agreement is therefore also counted without it."}, {"for": ["at two neighbouring rebonded atoms at a step's foot (Si–Br and Ge–H)", "at two neighbouring rebonded atoms at a step's foot (Si–Br and Si–H)"], "about": "Plane-wave PAW DFT on slabs in the DFT code, with no zero-point terms. A learned potential proposed the structures, r²SCAN+rVV10 converged them, and any other method is a single point on those. This sort of step missed our check against measurements. Against 6 measured barriers to the desorption of H₂ from Si, Ge and diamond, and of HCl and HBr from Ge, with zero-point terms added and the lowest of our mechanisms for each, r²SCAN+rVV10 was off by 0.33 eV on average (15% of their mean size), and too high in 4. On the same structures the error was 0.34 eV (15%) in HSE06-D3(BJ), 0.43 eV (19%) in rev-vdW-DF2, 0.49 eV (21%) in RPBE. Of 8 differences over 0.3 eV between those cases, r²SCAN+rVV10 had the right sign in 8, and was off by 0.63 eV (39%) on average. Most of the references rest on desorption peaks with an assumed prefactor, and are uncertain by about 15%. The largest misses, on diamond, are each for one mechanism. RPBE has no dispersion term, so can put a state that dispersion binds, as it does a large adsorbed molecule, far too high. The methods' agreement is therefore also counted without it. A value “on a cluster” is a hybrid's on the slab, corrected to the named method on a cluster that is cut from it, and so isn't independent of that hybrid's."}], "members": [{"member": "at two neighbouring rebonded atoms at a step's foot (Ge–Br and Ge–H)", "note": "No path was found."}, {"member": "at two neighbouring rebonded atoms at a step's foot (Si–Br and Ge–H)", "note": "Its own record lists a doubt.", "r²SCAN+rVV10": 2.89, "HSE06-D3(BJ)": 2.94, "rev-vdW-DF2": 2.75, "RPBE": 2.34}, {"member": "at two neighbouring rebonded atoms at a step's foot (Si–Br and Si–H)", "note": "Its own record lists a doubt.", "r²SCAN+rVV10": 3.21, "HSE06-D3(BJ)": 3.25, "rev-vdW-DF2": 3.14, "RPBE": 2.73}], "agreement": {"margin": 0.03, "all methods but RPBE": {"on_each_member's_sign": {"agree": 2, "disagree": 0}, "on_each_pair's_order": {"agree": 1, "disagree": 0}}, "all methods": {"on_each_member's_sign": {"agree": 2, "disagree": 0}, "on_each_pair's_order": {"agree": 1, "disagree": 0}}, "HSE06-D3(BJ) against r²SCAN+rVV10": {"on_each_member's_sign": {"agree": 2, "disagree": 0}, "on_each_pair's_order": {"agree": 1, "disagree": 0}, "mean_difference": 0.045, "mean_absolute_difference_as_percent_of_the_mean_size": 1.5, "mean_absolute_difference_in_changes_between_members_as_percent_of_their_mean_size": 3.1}, "rev-vdW-DF2 against r²SCAN+rVV10": {"on_each_member's_sign": {"agree": 2, "disagree": 0}, "on_each_pair's_order": {"agree": 1, "disagree": 0}, "mean_difference": -0.105, "mean_absolute_difference_as_percent_of_the_mean_size": 3.4, "mean_absolute_difference_in_changes_between_members_as_percent_of_their_mean_size": 21.9}, "RPBE against r²SCAN+rVV10": {"on_each_member's_sign": {"agree": 2, "disagree": 0}, "on_each_pair's_order": {"agree": 1, "disagree": 0}, "mean_difference": -0.515, "mean_absolute_difference_as_percent_of_the_mean_size": 16.9, "mean_absolute_difference_in_changes_between_members_as_percent_of_their_mean_size": 21.9}}}, {"quantity": "the reaction energy, in eV", "methods_and_checks": [{"for": ["at two neighbouring rebonded atoms at a step's foot (Ge–Br and Ge–H)"], "about": "Plane-wave PAW DFT on slabs in the DFT code, with no zero-point terms. A learned potential proposed the structures, r²SCAN+rVV10 converged them, and any other method is a single point on those. This sort of step missed our check against measurements. Against 6 measured barriers to the desorption of H₂ from Si, Ge and diamond, and of HCl and HBr from Ge, with zero-point terms added and the lowest of our mechanisms for each, r²SCAN+rVV10 was off by 0.33 eV on average (15% of their mean size), and too high in 4. On the same structures the error was 0.34 eV (15%) in HSE06-D3(BJ), 0.43 eV (19%) in rev-vdW-DF2, 0.49 eV (21%) in RPBE. Of 8 differences over 0.3 eV between those cases, r²SCAN+rVV10 had the right sign in 8, and was off by 0.63 eV (39%) on average. Most of the references rest on desorption peaks with an assumed prefactor, and are uncertain by about 15%. The largest misses, on diamond, are each for one mechanism. RPBE has no dispersion term, so can put a state that dispersion binds, as it does a large adsorbed molecule, far too high. The methods' agreement is therefore also counted without it."}, {"for": ["at two neighbouring rebonded atoms at a step's foot (Si–Br and Ge–H)", "at two neighbouring rebonded atoms at a step's foot (Si–Br and Si–H)"], "about": "Plane-wave PAW DFT on slabs in the DFT code, with no zero-point terms. A learned potential proposed the structures, r²SCAN+rVV10 converged them, and any other method is a single point on those. This sort of step missed our check against measurements. Against 6 measured barriers to the desorption of H₂ from Si, Ge and diamond, and of HCl and HBr from Ge, with zero-point terms added and the lowest of our mechanisms for each, r²SCAN+rVV10 was off by 0.33 eV on average (15% of their mean size), and too high in 4. On the same structures the error was 0.34 eV (15%) in HSE06-D3(BJ), 0.43 eV (19%) in rev-vdW-DF2, 0.49 eV (21%) in RPBE. Of 8 differences over 0.3 eV between those cases, r²SCAN+rVV10 had the right sign in 8, and was off by 0.63 eV (39%) on average. Most of the references rest on desorption peaks with an assumed prefactor, and are uncertain by about 15%. The largest misses, on diamond, are each for one mechanism. RPBE has no dispersion term, so can put a state that dispersion binds, as it does a large adsorbed molecule, far too high. The methods' agreement is therefore also counted without it. A value “on a cluster” is a hybrid's on the slab, corrected to the named method on a cluster that is cut from it, and so isn't independent of that hybrid's."}], "members": [{"member": "at two neighbouring rebonded atoms at a step's foot (Ge–Br and Ge–H)", "r²SCAN+rVV10": 2.49, "HSE06-D3(BJ)": 2.56, "rev-vdW-DF2": 2.32, "RPBE": 1.91}, {"member": "at two neighbouring rebonded atoms at a step's foot (Si–Br and Ge–H)", "note": "Its own record lists a doubt.", "r²SCAN+rVV10": 2.89, "HSE06-D3(BJ)": 2.94, "rev-vdW-DF2": 2.75, "RPBE": 2.34}, {"member": "at two neighbouring rebonded atoms at a step's foot (Si–Br and Si–H)", "note": "Its own record lists a doubt.", "r²SCAN+rVV10": 3.21, "HSE06-D3(BJ)": 3.25, "rev-vdW-DF2": 3.14, "RPBE": 2.73}], "agreement": {"margin": 0.03, "all methods but RPBE": {"on_each_member's_sign": {"agree": 3, "disagree": 0}, "on_each_pair's_order": {"agree": 3, "disagree": 0}}, "all methods": {"on_each_member's_sign": {"agree": 3, "disagree": 0}, "on_each_pair's_order": {"agree": 3, "disagree": 0}}, "HSE06-D3(BJ) against r²SCAN+rVV10": {"on_each_member's_sign": {"agree": 3, "disagree": 0}, "on_each_pair's_order": {"agree": 3, "disagree": 0}, "mean_difference": 0.0533, "mean_absolute_difference_as_percent_of_the_mean_size": 1.9, "mean_absolute_difference_in_changes_between_members_as_percent_of_their_mean_size": 4.2}, "rev-vdW-DF2 against r²SCAN+rVV10": {"on_each_member's_sign": {"agree": 3, "disagree": 0}, "on_each_pair's_order": {"agree": 3, "disagree": 0}, "mean_difference": -0.127, "mean_absolute_difference_as_percent_of_the_mean_size": 4.4, "mean_absolute_difference_in_changes_between_members_as_percent_of_their_mean_size": 13.9}, "RPBE against r²SCAN+rVV10": {"on_each_member's_sign": {"agree": 3, "disagree": 0}, "on_each_pair's_order": {"agree": 3, "disagree": 0}, "mean_difference": -0.537, "mean_absolute_difference_as_percent_of_the_mean_size": 18.7, "mean_absolute_difference_in_changes_between_members_as_percent_of_their_mean_size": 13.9}}}]}